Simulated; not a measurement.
{"title": "First ligand exchange, on hydroxylated β-Ga₂O₃(010), with 5.8 terminal OH and 5.8 bridging OH per nm²: AlCl₃ monomer binds at O–H and loses Cl as HCl", "sort": "first ligand exchange", "process": "Steps of this sort occur in a precursor's half-cycle of atomic layer deposition. These molecules and this surface are one of many combinations that were calculated for comparison, and need not be a working process.", "equation": "O–H* + AlCl₃ → O–AlCl₂* + HCl", "notation": "A star marks what is bound to the surface. AlCl₃ arrives as a monomer. Such compounds can form dimers or chains, and the energies leave out what it takes to part those.", "surface": "hydroxylated β-Ga₂O₃(010), with 5.8 terminal OH and 5.8 bridging OH per nm²", "molecules": ["AlCl₃, aluminium trichloride", "HCl, hydrogen chloride"], "series": [{"series": "on several surfaces: AlCl₃ monomer binds at X–H and loses Cl as HCl", "what_changes": "the surface", "here": "hydroxylated β-Ga₂O₃(010), with 5.8 terminal OH and 5.8 bridging OH per nm²"}, {"series": "on hydroxylated β-Ga₂O₃(010), with 5.8 terminal OH and 5.8 bridging OH per nm²: MCl₃ binds at O–H and loses Cl as HCl", "what_changes": "the central atom M", "here": "Al (monomer)"}, {"series": "on hydroxylated β-Ga₂O₃(010), with 5.8 terminal OH and 5.8 bridging OH per nm²: AlL₃ binds at O–H and loses L as HL", "what_changes": "the ligand L", "here": "Cl (monomer)"}], "method": {"slab": "The slab was cut from the bulk crystal, with 6 planes, of which the lowest 2 are held. Water was split on it, at places that were sought with the learned potential PET-MAD and ranked in r²SCAN+rVV10. Its back has the same ending, which is held too. The cell has r²SCAN+rVV10's own lattice constants. For this record DFT relaxed all but the 64 held atoms of the slab's 168 (Ga₄₈H₃₂O₈₈), in a periodic cell of 11.59 by 12.21 Å at 104° (1.37 nm²) that is 27.5 Å high.", "dft": "Plane-wave PAW DFT in our DFT code, with a cutoff of 540 eV (around which the plane waves fade out), the Γ point alone, Gaussian smearing of 0.01 eV and a dipole correction. Each gas is one molecule in a box, at the same cutoff. Structures were converged on r²SCAN+rVV10's own forces, to 0.03 eV/Å unless a doubt says otherwise, by our optimiser, in which a learned potential only chooses the next point. Each energy is then a single point with a search for lower electronic states, magnetic ones included. The values in HSE06-D3(BJ), rev-vdW-DF2, RPBE and ωB97M-V are such single points on r²SCAN+rVV10's structures, and not those methods' own minima or saddles. RPBE has no dispersion term, so can put a state that dispersion binds, as it does a large adsorbed molecule, far too high.", "search": "Paths were searched with the potential PET-MAD (PET-MAD-S 1.6, learned from r²SCAN without spin), with D3(BJ) added. From 32 choices of reacting atoms it relaxed 205 poses with the bonds half made, tried to climb from 34 of them to saddles, and drove the bonds from 20 other starts, and found 8 paths, repeats included. The choices were of these sorts: at an OH bonded to one Ga, with that group's own hydrogen; at an OH bonded to one Ga, with the proton of a neighbour, an OH bonded to one Ga; at an OH bonded to one Ga, with the proton of a neighbour, an OH bonded to two Ga; at an OH bonded to two Ga, with that group's own hydrogen, from a start that also touches an OH bonded to one Ga; at an OH bonded to one Ga, with that group's own hydrogen, from a start that also touches an OH bonded to two Ga. A second learned potential made 172 further searches for saddles and relaxed 200 poses of the adsorbed gas. The path that is given began as the second potential's proposal. 6 of the lowest paths were then tried in DFT. The record gives one that runs downhill from the gas if there is one, and otherwise the lowest, preferring those without side reactions. Each saddle has a negative curvature in DFT, and was followed down on both sides. A lower path, or another reaction altogether, may exist. Any barrier between the gas and the path's start wasn't searched for in DFT.", "zero_point_terms": "They are harmonic, from the vibrations of 10 atoms at and around the reacting bonds, with all the others held. Each is for r²SCAN+rVV10's own states, and needn't suit a method whose value is between others.", "warnings": "The optimiser's points go through the program's interface for dynamics, which can warn of a trajectory's energy whenever the search jumps to an unrelated structure. A real change of electronic state at a given structure shows against its single point, and is then listed as a doubt."}, "known_errors": ["This sort of step missed our check against measurements. Against 4 measured apparent activation energies, of silanes with silica's OH and of water with Al–CH₃, with zero-point terms added, r²SCAN+rVV10 was off by 0.27 eV on average (31% of their mean size), and too low in 2. On the same structures the error was 0.26 eV (30%) in HSE06-D3(BJ), 0.28 eV (33%) in rev-vdW-DF2, 0.48 eV (56%) in RPBE. Of 5 differences over 0.3 eV between those cases, r²SCAN+rVV10 had the right sign in 3, and was off by 0.45 eV (55%) on average. One reference was measured in supercritical CO₂, and one is our slope through two measured rates. No barrier of a metal precursor, or on a nitride, was checked. As a rough test of energies, one molecule's ligand exchanges in r²SCAN+rVV10 released this share of a whole cycle's measured heat, which includes the film's condensation: 72% for Al₂O₃.", "In 97 random steps of this kind, searched with one potential, a second search with twice the tries found a path more than 0.1 eV lower, or one with no barrier, in 16, where barriers averaged 0.9 eV. Three slower ones hadn't ended, and neither search can find a mechanism that wasn't among its routes.", "On our structures, mostly of non-metals, VASP's single points repeated 133 of r²SCAN+rVV10's barriers to 0.008 eV on average (1% of their mean size), and 159 reaction energies to 0.012 eV (1%). A finer k-mesh moved such values by under 0.01 eV on average (under 1%), and by 0.17 eV at most.", "Energies are electronic ones, extrapolated to no smearing, with no zero-point, thermal or entropy terms and no spin–orbit coupling. They hold for this slab and coverage, and the slab's size wasn't varied for this case."], "doubts": ["Some of these results are doubtful; see the notes after them."], "reacting_bonds": {"site_and_mechanism": "at an OH bonded to one Ga, with the proton of a neighbour, an OH bonded to one Ga", "bonds_to_form": ["H163–Cl171", "Al169–O160"], "bonds_to_break": ["O157–H163"], "pairs_that_the_search_drew_together": ["H165–O157"], "bonds_free_to_break_or_stay": ["Al169–Cl171", "O160–H165"]}, "outcome": "Two saddles were found on the path. The path's largest rise is from intermediate 1 to the products apart.", "values": [{"quantity": "barrier", "definition": "The energy of saddle 2 less that of intermediate 1. It's the path's largest rise from a minimum to a later saddle.", "eV": {"r²SCAN+rVV10": 1.16, "HSE06-D3(BJ)": 1.15, "rev-vdW-DF2": 1.0, "RPBE": 0.64, "ωB97M-V": 1.13}, "agreement": "The slab's 4 methods with dispersion span 0.16 eV, or 14% of r²SCAN+rVV10's value.", "zero_point_term_to_add_eV": {"r²SCAN+rVV10": -0.11}}, {"quantity": "saddle's energy from the gas", "definition": "The energy of saddle 2 less that of the reactants apart. It's negative where the saddle lies below the gas's level. In RPBE, another of the path's saddles or minima gives a larger value, which is the one given.", "eV": {"r²SCAN+rVV10": -2.06, "HSE06-D3(BJ)": -2.1, "rev-vdW-DF2": -1.81, "RPBE": -0.6, "ωB97M-V": -2.1}, "agreement": "The slab's 4 methods with dispersion agree on the sign, and span 0.29 eV, or 14% of r²SCAN+rVV10's value. RPBE, without dispersion, has the same sign as r²SCAN+rVV10.", "zero_point_term_to_add_eV": {"r²SCAN+rVV10": -0.08}}, {"quantity": "reverse barrier, out of an earlier well", "definition": "The energy of saddle 1 less that of intermediate 1. It's the largest such rise on the way back from the path's end. Intermediate 1 comes before the step's own change is complete, and from the path's end back to it the largest rise is only 0.07 eV in r²SCAN+rVV10.", "eV": {"r²SCAN+rVV10": 1.08, "HSE06-D3(BJ)": 1.08, "rev-vdW-DF2": 1.0, "RPBE": 1.0, "ωB97M-V": 1.09}, "agreement": "The slab's 4 methods with dispersion span 0.09 eV, or 8% of r²SCAN+rVV10's value.", "zero_point_term_to_add_eV": {"r²SCAN+rVV10": -0.01}}, {"quantity": "largest rise", "definition": "Each method's own largest rise from one state to a later one, between the reactants and the products, among the states that it calculated. In r²SCAN+rVV10 it's from intermediate 1 to the products apart.", "eV": {"r²SCAN+rVV10": 1.59, "HSE06-D3(BJ)": 1.55, "rev-vdW-DF2": 1.37, "RPBE": 0.67, "ωB97M-V": 1.53}, "agreement": "The slab's 4 methods with dispersion span 0.22 eV, or 14% of r²SCAN+rVV10's value.", "zero_point_term_to_add_eV": {"r²SCAN+rVV10": -0.15}}, {"quantity": "adsorption energy", "definition": "The energy of the adsorbed complex less that of the reactants apart. It's negative where the gas binds, before it reacts. Places near the reacting sites were searched, and DFT also began from the lowest pose of a separate search over the whole face.", "eV": {"r²SCAN+rVV10": -2.66, "HSE06-D3(BJ)": -2.63, "rev-vdW-DF2": -2.28, "RPBE": -0.52, "ωB97M-V": -2.6}, "agreement": "The slab's 4 methods with dispersion agree on the sign, and span 0.38 eV, or 14% of r²SCAN+rVV10's value. RPBE, without dispersion, has the same sign as r²SCAN+rVV10.", "zero_point_term_to_add_eV": {"r²SCAN+rVV10": 0.07}}, {"quantity": "reaction energy", "definition": "The energy of the products apart less that of the reactants apart. It's negative where the step releases energy. The surface after was relaxed from this path's end, and may not be in its lowest form.", "eV": {"r²SCAN+rVV10": -1.63, "HSE06-D3(BJ)": -1.7, "rev-vdW-DF2": -1.44, "RPBE": -0.93, "ωB97M-V": -1.69}, "agreement": "The slab's 4 methods with dispersion agree on the sign, and span 0.26 eV, or 16% of r²SCAN+rVV10's value. RPBE, without dispersion, has the same sign as r²SCAN+rVV10.", "zero_point_term_to_add_eV": {"r²SCAN+rVV10": -0.12}}, {"quantity": "reaction energy to the lowest product found", "definition": "The same equation's energy, to the lowest product of a separate search over sites and conformers, which a learned potential proposed and DFT relaxed. No path to that product was calculated. This case's series take this value. Its route or site, before it relaxed: at an OH bonded to two Ga, with that group's own hydrogen, from a start that also touches an OH bonded to one Ga. In it O135 is bonded to Ga109, Al169 and Ga127; O153 is bonded to H167, Al169 and Ga125; Al169 is bonded to O135, O153, O155, Cl171 and Cl172.", "eV": {"r²SCAN+rVV10": -2.47, "HSE06-D3(BJ)": -2.54, "rev-vdW-DF2": -2.19, "RPBE": -1.42, "ωB97M-V": -2.49}, "agreement": "The slab's 4 methods with dispersion agree on the sign, and span 0.35 eV, or 14% of r²SCAN+rVV10's value. RPBE, without dispersion, has the same sign as r²SCAN+rVV10."}, {"quantity": "reaction energy before anything leaves", "definition": "The energy of the path's end less that of the reactants apart.", "eV": {"r²SCAN+rVV10": -2.13, "HSE06-D3(BJ)": -2.19, "rev-vdW-DF2": -1.91, "RPBE": -1.07, "ωB97M-V": -2.05}, "agreement": "The slab's 4 methods with dispersion agree on the sign, and span 0.28 eV, or 13% of r²SCAN+rVV10's value. RPBE, without dispersion, has the same sign as r²SCAN+rVV10.", "zero_point_term_to_add_eV": {"r²SCAN+rVV10": -0.07}}, {"quantity": "desorption energy of what leaves", "definition": "The energy of the products apart less that of the path's end. It includes the surface's relaxation afterwards, and no barrier to it was searched for.", "eV": {"r²SCAN+rVV10": 0.5, "HSE06-D3(BJ)": 0.49, "rev-vdW-DF2": 0.47, "RPBE": 0.14, "ωB97M-V": 0.35}, "agreement": "The slab's 4 methods with dispersion agree on the sign, and span 0.15 eV, or 30% of r²SCAN+rVV10's value. RPBE, without dispersion, has the same sign as r²SCAN+rVV10.", "zero_point_term_to_add_eV": {"r²SCAN+rVV10": -0.05}}], "rate_constants": {"about": "log₁₀ of rates in s⁻¹ over one saddle at one site, by harmonic transition-state theory. Each takes its method's energies, and r²SCAN+rVV10's quantum vibrations of the atoms that the zero-point terms cover, with those under 50 cm⁻¹ raised to that. The spread is that of the methods with dispersion. It isn't the whole error, since tunnelling, other paths, anharmonic motion and the other atoms' entropy are left out. None is given where a barrier is too low for the theory, or from a molecule that the method binds by under 3kT. They haven't been checked against measurements, and aren't rates of growth or etching.", "tables": [{"of": "From intermediate 1 over saddle 2. The products lie above this saddle, so the whole step can be far slower.", "rates": [{"celsius": 100, "log10_per_second": {"r²SCAN+rVV10": -0.8, "HSE06-D3(BJ)": -0.7, "rev-vdW-DF2": 1.4, "RPBE": 6.3, "ωB97M-V": -0.3}, "spread_in_decades": 2.2}, {"celsius": 200, "log10_per_second": {"r²SCAN+rVV10": 2.3, "HSE06-D3(BJ)": 2.4, "rev-vdW-DF2": 4.1, "RPBE": 7.9, "ωB97M-V": 2.7}, "spread_in_decades": 1.8}, {"celsius": 300, "log10_per_second": {"r²SCAN+rVV10": 4.4, "HSE06-D3(BJ)": 4.5, "rev-vdW-DF2": 5.8, "RPBE": 9.0, "ωB97M-V": 4.7}, "spread_in_decades": 1.4}, {"celsius": 400, "log10_per_second": {"r²SCAN+rVV10": 5.8, "HSE06-D3(BJ)": 5.9, "rev-vdW-DF2": 7.0, "RPBE": 9.7, "ωB97M-V": 6.1}, "spread_in_decades": 1.2}]}, {"of": "Backwards from intermediate 1 over saddle 1.", "rates": [{"celsius": 100, "log10_per_second": {"r²SCAN+rVV10": -2.1, "HSE06-D3(BJ)": -2.1, "rev-vdW-DF2": -1.1, "RPBE": -1.0, "ωB97M-V": -2.3}, "spread_in_decades": 1.2}, {"celsius": 200, "log10_per_second": {"r²SCAN+rVV10": 1.0, "HSE06-D3(BJ)": 1.0, "rev-vdW-DF2": 1.8, "RPBE": 1.9, "ωB97M-V": 0.9}, "spread_in_decades": 0.9}, {"celsius": 300, "log10_per_second": {"r²SCAN+rVV10": 3.1, "HSE06-D3(BJ)": 3.0, "rev-vdW-DF2": 3.7, "RPBE": 3.8, "ωB97M-V": 2.9}, "spread_in_decades": 0.8}, {"celsius": 400, "log10_per_second": {"r²SCAN+rVV10": 4.5, "HSE06-D3(BJ)": 4.4, "rev-vdW-DF2": 5.0, "RPBE": 5.1, "ωB97M-V": 4.4}, "spread_in_decades": 0.6}]}]}, "states": {"about": "All of these are r²SCAN+rVV10's, unless a key names another method. An atom's number is its place in the cell, and a bonded neighbour is any atom within about 1.3 times the sum of the covalent radii, which at a saddle can be a mere contact. Energies count from the surface before the step, with any arriving gas far away. An imaginary wavenumber is from DFT's curvature along a direction that the optimiser's model gave, so its size is a lower limit. Stiff vibrations are the harmonic ones above 1300 cm⁻¹, of the atoms around the reacting bonds alone. A slab's gap and edges are those of the whole thin slab at its k-points, surface states and underside included, so they aren't the material's own. Where a molecule has no bound empty level, its LUMO is a state of its box. The dipole is the whole cell's, and is positive where its positive end is on top.", "in_order": [{"state": "the surface before the step", "is": "a minimum", "lengths_Å": {"O157–H163": 0.97, "H165–O157": 2.26, "O160–H165": 0.97}, "stiff_vibrations_per_cm": [3592, 3763], "bonded_neighbours_Å": {"O157": "H163 0.97, Ga141 1.81", "O160": "H165 0.97, Ga144 1.80", "H163": "O157 0.97", "H165": "O160 0.97"}, "bader_charges_e": {"O157": -1.27, "O160": -1.25, "H163": 0.62, "H165": 0.6}, "gap_eV": {"r²SCAN+rVV10": 3.46, "HSE06-D3(BJ)": 4.69}, "band_edges_from_the_vacuum_eV": {"r²SCAN+rVV10": {"highest_filled": -6.92, "lowest_empty": -3.46}, "HSE06-D3(BJ)": {"highest_filled": -7.78, "lowest_empty": -3.09}}, "dipole_e_Å": -0.04}, {"state": "the arriving gas", "is": "a molecule of AlCl₃", "lengths_Å": {"Al169–Cl171": 2.07}, "bonded_neighbours_Å": {"Al169": "Cl171 2.07, Cl172 2.07, Cl170 2.07", "Cl171": "Al169 2.07"}, "bader_charges_e": {"Al169": 2.44, "Cl171": -0.81}, "homo_lumo_gap_eV": {"r²SCAN+rVV10": 6.51, "HSE06-D3(BJ)": 7.14}}, {"state": "the adsorbed complex", "is": "a minimum off the path, the lowest that was found with the gas whole and none of the step's bonds parted, which may lie at another site", "energy_eV": -2.66, "lengths_Å": {"Al169–Cl171": 2.34, "Al169–O160": 1.88, "Al169–O131": 1.98}, "stiff_vibrations_per_cm": [3248, 3492], "bonded_neighbours_Å": {"O131": "Ga142 1.89, Ga124 2.06, Ga126 2.08, Al169 1.98", "O160": "H165 0.99, Ga144 1.85, Al169 1.88", "Al169": "O160 1.88, O131 1.98, O134 2.16, Cl172 2.24, Cl170 2.24, Cl171 2.34", "Cl171": "Ga126 2.34, Al169 2.34"}, "bader_charges_e": {"O131": -1.42, "O160": -1.4, "Al169": 2.54, "Cl171": -0.72, "sum over the atoms from the gas": 0.2}, "gap_eV": {"r²SCAN+rVV10": 2.95, "HSE06-D3(BJ)": 3.95}, "dipole_e_Å": -0.81, "other_bonds_since_the_reactants": "Ga126–Cl171, O131–Al169 and O134–Al169 formed"}, {"state": "the path's start", "is": "a minimum", "energy_eV": -2.48, "lengths_Å": {"H163–Cl171": 4.32, "Al169–O160": 1.92, "O157–H163": 0.97, "H165–O157": 2.36, "Al169–Cl171": 2.26, "O160–H165": 0.97}, "stiff_vibrations_per_cm": [3671, 3763], "bonded_neighbours_Å": {"O157": "H163 0.97, Ga141 1.81", "O160": "H165 0.97, Ga144 1.85, Al169 1.92", "H163": "O157 0.97", "H165": "O160 0.97", "Al169": "O158 1.91, O160 1.92, Cl172 2.13, Cl171 2.26, Cl170 2.28", "Cl171": "Al169 2.26"}, "bader_charges_e": {"O157": -1.25, "O160": -1.36, "H163": 0.6, "H165": 0.63, "Al169": 2.53, "Cl171": -0.82, "sum over the atoms from the gas": 0.07}, "gap_eV": {"r²SCAN+rVV10": 2.62, "HSE06-D3(BJ)": 3.6}, "dipole_e_Å": -1.1, "other_bonds_since_the_reactants": "O158–Al169 formed"}, {"state": "saddle 1", "is": "a saddle", "energy_eV": -2.14, "lengths_Å": {"H163–Cl171": 2.78, "Al169–O160": 1.82, "O157–H163": 0.96, "H165–O157": 1.89, "Al169–Cl171": 2.99, "O160–H165": 0.99}, "angles_deg": {"O157–H163–Cl171": 110, "Al169–Cl171–H163": 102, "Cl171–Al169–O160": 70, "H165–O160–Al169": 116}, "imaginary_wavenumber_per_cm": 96, "stiff_vibrations_per_cm": [3299, 3807], "bonded_neighbours_Å": {"O157": "H163 0.96, Ga141 1.79", "O160": "H165 0.99, Al169 1.82, Ga144 1.86", "H163": "O157 0.96", "H165": "O160 0.99", "Al169": "O160 1.82, O158 1.85, Cl172 2.10, Cl170 2.17", "Cl171": "none"}, "bader_charges_e": {"O157": -1.25, "O160": -1.42, "H163": 0.6, "H165": 0.66, "Al169": 2.53, "Cl171": -0.77}, "gap_eV": {"r²SCAN+rVV10": 2.53, "HSE06-D3(BJ)": 3.48}, "dipole_e_Å": -1.0, "other_bonds_since_the_reactants": "O158–Al169 formed"}, {"state": "intermediate 1", "is": "a minimum", "energy_eV": -3.22, "lengths_Å": {"H163–Cl171": 3.29, "Al169–O160": 1.79, "O157–H163": 0.97, "H165–O157": 1.67, "Al169–Cl171": 6.01, "O160–H165": 1.01}, "stiff_vibrations_per_cm": [2912, 3778], "bonded_neighbours_Å": {"O157": "H163 0.97, Ga141 1.82", "O160": "H165 1.01, Al169 1.79, Ga144 1.86", "H163": "O157 0.97", "H165": "O160 1.01", "Al169": "O158 1.79, O160 1.79, Cl170 2.11, Cl172 2.12", "Cl171": "Ga128 2.33"}, "bader_charges_e": {"O157": -1.24, "O160": -1.44, "H163": 0.6, "H165": 0.67, "Al169": 2.54, "Cl171": -0.69}, "gap_eV": {"r²SCAN+rVV10": 3.24, "HSE06-D3(BJ)": 4.27}, "dipole_e_Å": -0.57, "other_bonds_since_the_reactants": "Ga128–Cl171 and O158–Al169 formed"}, {"state": "saddle 2", "is": "a saddle", "energy_eV": -2.06, "lengths_Å": {"H163–Cl171": 1.3, "Al169–O160": 1.72, "O157–H163": 2.45, "H165–O157": 0.97, "Al169–Cl171": 6.02, "O160–H165": 2.2}, "angles_deg": {"O157–H163–Cl171": 120, "Al169–Cl171–H163": 85, "Cl171–Al169–O160": 48, "H165–O160–Al169": 125}, "imaginary_wavenumber_per_cm": 136, "stiff_vibrations_per_cm": [2716, 3691], "bonded_neighbours_Å": {"O157": "H165 0.97, Ga141 1.80", "O160": "Al169 1.72, Ga144 1.78", "H163": "Cl171 1.30", "H165": "O157 0.97", "Al169": "O160 1.72, O158 1.83, Cl170 2.11, Cl172 2.16", "Cl171": "H163 1.30"}, "bader_charges_e": {"O157": -1.26, "O160": -1.49, "H163": 0.36, "H165": 0.6, "Al169": 2.53, "Cl171": -0.37}, "gap_eV": {"r²SCAN+rVV10": 3.31, "HSE06-D3(BJ)": 4.35}, "dipole_e_Å": -0.78, "other_bonds_since_the_reactants": "O158–Al169 formed"}, {"state": "the path's end", "is": "a minimum", "energy_eV": -2.13, "lengths_Å": {"H163–Cl171": 1.38, "Al169–O160": 1.72, "O157–H163": 3.38, "H165–O157": 0.97, "Al169–Cl171": 5.32, "O160–H165": 2.38}, "stiff_vibrations_per_cm": [1719, 3761], "bonded_neighbours_Å": {"O157": "H165 0.97, Ga141 1.81", "O160": "Al169 1.72, Ga144 1.79", "H163": "Cl171 1.38", "H165": "O157 0.97", "Al169": "O160 1.72, O158 1.83, Cl170 2.11, Cl172 2.15", "Cl171": "H163 1.38"}, "bader_charges_e": {"O157": -1.26, "O160": -1.49, "H163": 0.45, "H165": 0.6, "Al169": 2.53, "Cl171": -0.51}, "gap_eV": {"r²SCAN+rVV10": 3.3, "HSE06-D3(BJ)": 4.34}, "dipole_e_Å": -0.92, "other_bonds_since_the_reactants": "O158–Al169 formed"}, {"state": "the surface after the step", "is": "a minimum", "lengths_Å": {"Al169–O160": 1.73, "H165–O157": 0.97, "O160–H165": 2.34}, "stiff_vibrations_per_cm": [3740], "bonded_neighbours_Å": {"O157": "H165 0.97, Ga141 1.81", "O160": "Al169 1.73, Ga144 1.79", "H165": "O157 0.97", "Al169": "O160 1.73, O158 1.82, Cl170 2.12, Cl172 2.15"}, "bader_charges_e": {"O157": -1.25, "O160": -1.49, "H165": 0.59, "Al169": 2.53}, "gap_eV": {"r²SCAN+rVV10": 3.36, "HSE06-D3(BJ)": 4.41}, "band_edges_from_the_vacuum_eV": {"r²SCAN+rVV10": {"highest_filled": -7.58, "lowest_empty": -4.22}, "HSE06-D3(BJ)": {"highest_filled": -8.27, "lowest_empty": -3.86}}, "dipole_e_Å": -0.62, "other_bonds_since_the_reactants": "O158–Al169 formed"}, {"state": "the leaving gas", "is": "a molecule of HCl", "lengths_Å": {"H163–Cl171": 1.28}, "stiff_vibrations_per_cm": [2972], "bonded_neighbours_Å": {"H163": "Cl171 1.28", "Cl171": "H163 1.28"}, "bader_charges_e": {"H163": 0.29, "Cl171": -0.29}, "homo_lumo_gap_eV": {"r²SCAN+rVV10": 7.77, "HSE06-D3(BJ)": 8.29}}]}, "structures": {"about": "Positions in Å of the reacting groups and the atoms that hold them, with the vacuum along +z. The slab is periodic in its plane, so two bonded atoms may be printed a cell apart. The minima and saddles are r²SCAN+rVV10's.", "the path's start": "Ga141 1.31 12.89 15.82; Ga144 4.39 10.76 15.73; O157 1.61 11.86 17.28; O158 7.26 11.91 17.33; O160 4.75 11.73 17.26; H163 0.81 11.67 17.79; H165 3.92 11.93 17.73; Al169 6.04 10.99 18.48; Cl170 7.51 9.25 18.42; Cl171 4.36 9.64 19.17; Cl172 6.24 12.33 20.13", "saddle 1": "Ga141 1.37 12.91 15.83; Ga144 4.38 10.76 15.70; O157 1.90 12.21 17.40; O158 7.22 12.05 17.41; O160 4.67 11.81 17.21; H163 1.46 11.44 17.79; H165 3.77 11.99 17.57; Al169 5.91 11.19 18.40; Cl170 6.95 9.29 18.51; Cl171 3.38 9.62 18.64; Cl172 5.68 12.23 20.21", "saddle 2": "Ga141 1.38 12.95 15.82; Ga144 4.40 10.82 15.80; O157 1.36 11.94 17.31; O158 7.17 12.11 17.39; O160 4.37 11.82 17.28; H163 -0.12 10.31 18.39; H165 2.23 11.99 17.75; Al169 5.65 12.10 18.40; Cl170 5.94 10.61 19.87; Cl171 0.38 9.25 18.97; Cl172 5.47 14.13 19.12", "the path's end": "Ga141 1.38 12.96 15.81; Ga144 4.40 10.83 15.80; O157 1.28 11.92 17.28; O158 7.13 12.14 17.41; O160 4.35 11.89 17.24; H163 -1.54 10.50 18.49; H165 2.05 12.05 17.85; Al169 5.59 12.16 18.41; Cl170 5.81 10.67 19.88; Cl171 -1.52 9.48 19.42; Cl172 5.45 14.19 19.12"}, "notes_on_the_results": {"doubts": ["Off the path, the search met a minimum at -3.24 eV in r²SCAN+rVV10, in which bonds have already changed (Al169–Cl172 parted). So there may be an easier way, and no value counts from it.", "At saddle 2 none of the step's own bonds is clearly forming or breaking: each is either well beyond a bond's length or little changed by the unstable mode, in which H163 moves most. So it's either a very loose saddle or that of another motion on the way, such as a group's turning. Values that rest on it are this path's, and a better path may lie lower.", "This path's product lies 0.8 eV above the lowest that was found in r²SCAN+rVV10, so the rise to it is this path's alone, and the step's may be far lower.", "The barrier counts from a well 0.55 eV below the whole adsorbed gas, in which a ligand has passed to the surface (Ga128–Cl171 formed). It isn't that of a direct exchange."]}, "run_times": ["search for the step's paths with the learned potential PET-MAD and D3(BJ) (172 atoms): 6,470 s on 16 vCPUs (AMD EPYC).", "first guesses at the step's saddles with the learned potential PET-MAD and D3(BJ) (172 atoms): 569 s on 16 vCPUs (AMD EPYC).", "searches for saddles and their ends with a learned potential, and not DFT, 3 runs (172 atoms): 39 to 391 s each on one shared H100.", "turning groups about their bonds, with no energies: 7 s on 4 vCPUs (AMD EPYC).", "relaxations with a learned potential, and not DFT, 2 runs (170 to 172 atoms): 38 to 53 s each on one shared H100.", "checks of the proposed structures with the learned potential PET-MAD and D3(BJ), 2 runs (172 atoms): 45 to 532 s each on 8 vCPUs (AMD EPYC).", "r²SCAN+rVV10 relaxation in our DFT code, with the learned potential PET-MAD choosing the steps, 9 runs (168 to 172 atoms): 39 to 395 s each on 16 vCPUs (AMD EPYC, AMD EPYC 9755, Intel Xeon).", "r²SCAN+rVV10 single point in our DFT code, with a search for lower electronic states, 14 runs (168 to 172 atoms): 55 to 315 s each on 16 vCPUs (AMD EPYC, AMD EPYC 9755, Intel Xeon).", "r²SCAN+rVV10 relaxation of a molecule in our DFT code, with the learned potential PET-MAD choosing the steps, 2 runs (2 to 4 atoms): 16 to 51 s each on 8 vCPUs (AMD EPYC, Intel Xeon).", "r²SCAN+rVV10 single point of a molecule in our DFT code, with a search for lower electronic states, 2 runs (2 to 4 atoms): 17 to 181 s each on 8 vCPUs (AMD EPYC, Intel Xeon).", "r²SCAN+rVV10 search for saddles and their ends in our DFT code, with the learned potential PET-MAD choosing the steps (172 atoms): 10,360 s on 16 vCPUs (Intel Xeon).", "search for the lowest product with the learned potential PET-MAD and D3(BJ) (172 atoms): 484 s on 16 vCPUs (AMD EPYC).", "relaxations with the learned potential PET-MAD and D3(BJ) (170 atoms): 103 s on 16 vCPUs (Intel Xeon).", "rev-vdW-DF2 single point in our DFT code, with a search for lower electronic states, 2 runs (168 to 170 atoms): 56 to 60 s each on 16 vCPUs (AMD EPYC).", "RPBE single point in our DFT code, with a search for lower electronic states, 2 runs (168 to 170 atoms): 49 to 94 s each on 16 vCPUs (Intel Xeon).", "HSE06-D3(BJ) single point in our DFT code, with a search for lower electronic states (170 atoms): 19 s on one H100.", "ωB97M-V single point in our DFT code, with a search for lower electronic states (170 atoms): 41 s on one H100.", "rev-vdW-DF2 single point of a molecule in our DFT code, with a search for lower electronic states, 2 runs (2 to 4 atoms): 15 to 29 s each on 8 vCPUs (AMD EPYC, Intel Xeon).", "RPBE single point of a molecule in our DFT code, with a search for lower electronic states, 2 runs (2 to 4 atoms): 9 to 15 s each on 8 vCPUs (AMD EPYC, Intel Xeon).", "HSE06-D3(BJ) single point of a molecule in our DFT code, with a search for lower electronic states, 2 runs (2 to 4 atoms): 15 to 25 s each on 8 vCPUs (AMD EPYC, Intel Xeon).", "ωB97M-V single point of a molecule in our DFT code, with a search for lower electronic states, 2 runs (2 to 4 atoms): 33 to 93 s each on 8 vCPUs (AMD EPYC, Intel Xeon).", "HSE06-D3(BJ) single point in our DFT code, with a search for lower electronic states (168 atoms): 18 s on one H200.", "ωB97M-V single point in our DFT code, with a search for lower electronic states (168 atoms): 33 s on one H200.", "rev-vdW-DF2 single points on 7 structures in our DFT code, with a search for lower electronic states (172 atoms): 869 s on 16 vCPUs (AMD EPYC 9755).", "RPBE single points on 7 structures in our DFT code, with a search for lower electronic states (172 atoms): 714 s on 16 vCPUs (AMD EPYC 9755).", "HSE06-D3(BJ) single points on 7 structures in our DFT code, with a search for lower electronic states (172 atoms): 5,424 s on 16 vCPUs (AMD EPYC 9755).", "ωB97M-V single points on 7 structures in our DFT code, with a search for lower electronic states (172 atoms): 17,335 s on 16 vCPUs (AMD EPYC 9755).", "r²SCAN+rVV10 force constants by finite differences in our DFT code, 8 runs (168 to 172 atoms): 456 to 1,167 s each on 16 vCPUs (AMD EPYC, AMD EPYC 9755, Intel Xeon).", "r²SCAN+rVV10 force constants by finite differences in our DFT code, 2 runs (2 to 4 atoms): 61 to 62 s each on 8 vCPUs (AMD EPYC, Intel Xeon).", "search for paths from the adsorbed complex with the learned potential PET-MAD and D3(BJ) (172 atoms): 3,248 s on 8 vCPUs (AMD EPYC 9755)."]}